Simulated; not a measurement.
{"formula": "Sr3Ga3SbSi2O14", "space_group": "P321", "property": "band gap under pressure", "method": {"name": "r²SCAN, from cells of slightly less and more volume with the shape and atoms relaxed, at 0 K", "program": "dft", "known_error": "In our tests of r²SCAN on nine mostly stiff crystals without moments, the gap's dE/d ln V was on average 1.0 eV from the measured one and its dE/dP 7 meV per GPa, though a soft crystal's error per GPa can be many times that."}, "notes": ["The slopes leave out spin–orbit coupling, which can change them.", "The remaining notes are on the crystal's structure and ground state.", "The gap in r²SCAN is typically 20 to 30% too narrow, by our tests."], "values": {"gap_slope_with_pressure_meV_per_GPa": 60.9, "gap_slope_with_log_volume_eV": -6.71, "least_direct_gap_slope_with_log_volume_eV": -6.14, "hydrostatic_bulk_modulus_GPa": 110}, "structure": {"cell": {"a": 8.286, "c": 5.091}, "sites": [["Sr", "3e", 0.4324, 0, 0], ["Ga", "3f", 0.7493, 0, 0.5], ["Sb", "1a", 0, 0, 0], ["Si", "2d", "1/3", "2/3", 0.4674], ["O", "2d", "1/3", "2/3", 0.7812], ["O", "6g", 0.094, 0.2223, 0.7711], ["O", "6g", 0.1681, 0.6952, 0.3348]], "relaxed_in": "r²SCAN", "starting_structure": "a calculated one from the Materials Cloud three-dimensional crystals database, as copied in the data set Massive Atomic Diversity"}, "ground_state": {"method": "r²SCAN", "program": "dft", "energy_above_hull_meV_per_atom": 0, "band_gap_eV": 4.38, "band_gap_with_spin_orbit_eV": 4.38, "magnetic_order": "none"}, "notes_on_the_results": {"notes": ["With 2% less and more volume (steps of 0.02 in ln V), and the shape and atoms relaxed, the pressure changes by +2.29 and −2.11 GPa, which is a bulk modulus of 110 GPa. Each 1% of volume changes a by 0.39% and c by 0.23%.", "The r²SCAN gap changes by +134 meV when squeezed and by −134 meV when stretched, so dE/d ln V is −6.71 eV and dE/dP is 60.9 meV per GPa.", "The least direct gap changes by +121 meV when squeezed and by −125 meV when stretched, so its dE/d ln V is −6.14 eV and its dE/dP is 55.8 meV per GPa."]}, "run_times": {"this_property": ["r²SCAN relaxation in a fixed cell, 5 runs (23 atoms, 180 k-points): from 19 s (2 steps) to 37 s (5 steps) on 16 vCPUs (AMD EPYC), summing to 2.2 min.", "r²SCAN single point with band energies, 3 runs (23 atoms, 36 k-points, bands at 16 k-points): 24 to 25 s each on 4 vCPUs (AMD EPYC), summing to 74 s.", "Together these used 41 vCPU-minutes."]}}